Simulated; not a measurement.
{"formula": "CrRh", "space_group": "Pmma", "property": "optical response and colour of a metal", "method": {"name": "r²SCAN", "program": "dft", "known_error": "In our tests on 21 metals, its reflectance near 633 nm missed the measured one by 4 percentage points in the median, but by 19 to 28 in copper, TiN and AuAl₂, and in an earlier test by 38 in VN."}, "notes": ["The spectrum is that of independent particles, without local fields or spin–orbit coupling. The free electrons' damping isn't calculated, but taken as 0.1 eV. The transitions between bands are smeared by 0.1 eV, and their lifetimes, which would smooth peaks and dips, are left out.", "A reflectance is a flat surface's at normal incidence, and the colour is that of its mirror reflection in daylight. They and ε are means over polarisations. The film is free-standing and has that mean ε, and the sunlight is AM1.5G. The sphere is far smaller than the wavelength, and a value for a range is a mean over photon energy.", "These are the figures of the magnetic order that is given, and can change much with that order. The plasma energy and colour can be far off if the moments are false. Its magnetic order, with its orbitals, has less symmetry than the structure, and so adds to any difference between polarisations. Domains, or warmth, would average that part out.", "The lowest plasmon is taken as the first energy at which ε₁ rises through zero with an ε₂ under 2, or under 5 if that zero is sharp. The strongest peak of energy loss can lie far higher. Over 8 eV ε₁ often grazes zero, so the plasmon can be many eV wide, and another zero could have counted. Its energy hasn't been tested against measurement.", "The remaining notes are on the crystal's structure and ground state.", "r²SCAN can give a metal moments that are too large, or that the real one lacks, and can choose the wrong order.", "r²SCAN's large moments on Cr made several metals' volumes over 5% too large in our tests."], "caution": "The crystal's structure or ground state is in some doubt; see the notes after the results.", "values": {"unscreened_plasma_energy_of_free_electrons_eV": 4.09, "polarisation_of_plasmon_and_onset": "along b", "lowest_plasmon_eV": 10.04, "interband_onset_eV": null, "reflectance_percent": {"450 nm": 62, "550 nm": 60, "633 nm": 64, "650 nm": 65}, "permittivity_at_633_nm": {"ε1": -7.1, "ε2": 29}, "interband_ε2": {"0.5 eV": 110, "0.75 eV": 76, "1 eV": 60, "1.25 eV": 59, "1.5 eV": 45, "2 eV": 28, "3 eV": 22, "5 eV": 8.5}, "plasmonic_quality_−ε1/ε2_at_633_nm": 0.24, "colour_CIELAB": {"L*": 82, "a*": 3, "b*": 0, "C*": 3}, "sunlight_absorbed_by_an_opaque_piece_percent": 33, "daylight_through_a_10_nm_film_percent": 16, "width_of_hyperbolic_range_eV": null, "absorption_of_a_small_sphere_in_water_um2_per_um3": {"400 to 700 nm": 10, "700 to 1350 nm": 2.9}, "mean_interband_ε2_from_800_to_2500_nm": 67}, "structure": {"cell": {"a": 4.297, "b": 2.736, "c": 4.591}, "sites": [["Cr", "2e", 0.25, 0, 0.1794], ["Rh", "2f", 0.25, 0.5, 0.6856]], "relaxed_in": "r²SCAN", "starting_structure": "a calculated one from the Alexandria database"}, "ground_state": {"method": "r²SCAN", "program": "dft", "energy_above_hull_meV_per_atom": 0, "magnetic_order": "antiferromagnetic"}, "notes_on_the_results": {"notes": ["The free electrons' plasma energy is 4.09 eV (3.2 along a, 4.6 along b and 4.3 along c). The plasmon is given for light polarised along b, where the crystal conducts best. That polarisation's ε₁ first rises through zero at 2.36 eV, but with an ε₂ of 24 that is too damped to count as a plasmon. The lowest zero that is sharp, or has little loss, is the plasmon at 10.04 eV.", "For light polarised along b, the ε₂ of the transitions between bands is already over 1 at 0.3 eV, the lowest energy that is looked at, so no onset is given. A clear window, in which it stays under 1 just above the plasmon, is looked for only where the plasmon lies under 5 eV.", "At 633 nm, depending on the polarisation, the reflectance runs from 62 to 66%, a contrast of 3 points by the unrounded values.", "The absorption of a small sphere of it in water has no strong, clear peak between 0.5 and 5 eV, but rises to 57 μm² per μm³ by 5 eV. The sphere's plasmon needs ε₁ near −3.5 and a small ε₂.", "From 0.33 eV to 1.32 eV, ε₁ is negative for one polarisation and positive for another. But to count as hyperbolic it has to be larger in size than ε₂ in both, and no such range is 0.05 eV wide. Within that stretch it comes nearest at 0.90 eV, where ε is 16 + 73i along a, −13 + 58i along b and −18 + 65i along c.", "The order of its spins splits polarisations that the structure makes alike, so its contrast between polarisations and any hyperbolic range may owe something to that order, and aren't given as values.", "The remaining notes are on the crystal's structure and ground state.", "In its magnetic order, a distortion strains the crystal by up to 0.7% and shifts atoms by up to 0.04 Å, which is averaged out in the structure that is given."]}, "run_times": {"this_property": ["r²SCAN single point with independent-particle optics (8 atoms, 2,048 k-points, 75 empty bands, spin-polarised): 45 min on 16 vCPUs (AMD EPYC)."]}}